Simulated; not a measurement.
{"formula": "K4I3Cl", "space_group": "Cmmm", "property": "orbital make-up of the electronic states", "method": {"name": "r²SCAN+rVV10, with Löwdin's projections of the states", "program": "our DFT code", "known_error": "In our tests on 61 crystals, our DFT code and VASP agreed within 0.05 eV on a centre and 1 point on a share nine times in ten, but another choice of orbitals often changes a share by 10 to 60% of itself, and typically moves a centre by 0.1 eV, or by 0.3 for an early metal's d and 0.7 for a metal's p."}, "notes": ["Our DFT code projects the states on free atoms' orbitals, made orthogonal by Löwdin's method, and our own script averages over energy, so counts and shares are approximate.", "A shell's centre is the mean energy of the middle 80% of its filled states, over all its element's atoms, and its marks are the means around their 10% and 90% points. Its count includes its share of the bonds, so a formally empty shell has one too.", "Energies are from the valence-band top, and states are counted down to −17 eV. A shell may have gaps between its marks, so its centre is a mean and needn't be a level. Weight in a distant band can pull a mark far out, and the centre too.", "The shares of the highest filled and the lowest empty state are means over any states that are degenerate with them. Those within 0.3 eV can differ, since a flatter band nearby can outweigh that state.", "These states are calculated without spin–orbit coupling, which would split I 5p.", "The remaining notes are on the crystal's structure and ground state.", "The gap of a halide in r²SCAN+rVV10 is typically 25 to 35% too narrow, by our tests.", "With spin–orbit coupling a gap in r²SCAN+rVV10 is usually too narrow, so it needn't be nearer the real one than the gap without."], "caution": "Some of these results are doubtful; see the notes after them.", "structure": {"cell": {"a": 9.673, "b": 13.651, "c": 4.823}, "sites": [["K", "4g", 0.2306, 0, 0], ["K", "4j", 0, 0.2387, 0.5], ["I", "2c", 0.5, 0, 0.5], ["I", "4e", 0.25, 0.25, 0], ["Cl", "2d", 0, 0, 0.5]], "relaxed_in": "r²SCAN+rVV10", "starting_structure": "a calculated one from the Alexandria database"}, "values": {"filled_shells": {"K 3p": {"electrons_per_atom": 6.0, "centre_eV": -12.39, "lower_mark_eV": -12.5, "upper_mark_eV": -12.3}, "I 5p": {"electrons_per_atom": 5.7, "centre_eV": -0.76, "lower_mark_eV": -1.3, "upper_mark_eV": -0.3}, "Cl 3p": {"electrons_per_atom": 5.8, "centre_eV": -1.63, "lower_mark_eV": -1.8, "upper_mark_eV": -1.2}}, "shares_within_0.3_eV_of_the_valence_band_top_percent": {"I 5p": 98, "the rest": 1}, "shares_within_0.3_eV_of_the_conduction_band_bottom_percent": {"I 5p": 2, "the rest": 98}, "shares_of_the_highest_filled_state_percent": {"I 5p": 99, "the rest": 1}, "shares_of_the_lowest_empty_state_percent": {"the rest": 100}}, "ground_state": {"method": "r²SCAN+rVV10", "program": "our DFT code", "energy_above_hull_meV_per_atom": 22, "magnetic_order": "none"}, "notes_on_the_results": {"notes": ["The highest energy at which K 3p holds most of the states is −12.24 eV, and the next band begins 1.10 eV above that.", "The rest of the states lies in shells that aren't named, such as most elements' outer s, or in no orbital, as between the atoms. At the conduction-band bottom it is so large that the named shells are a poor description. Most metals' empty p shells aren't projected on, so their neighbours' counts and shares take in part of that weight."]}, "run_times": {"this_property": ["Our DFT code, r²SCAN+rVV10 single point with density of states (8 atoms, 80 k-points, 588-point k-mesh for the density of states): 21 s on 16 vCPUs (Intel Xeon)."]}}